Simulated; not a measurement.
{"formula": "Ba2V4Te3O18", "space_group": "C2/c", "property": "infrared spectrum", "method": {"name": "r²SCAN, from the harmonic vibrations at Γ and the Born charges", "program": "dft", "known_error": "In our tests of r²SCAN on 200 measured infrared and Raman lines of 41 crystals, half of the frequencies were within 1.6% and nine in ten within 7%, soft ones worst, but no intensity was compared with a measurement."}, "notes": ["By symmetry, the optical modes are 40Ag + 41Bg, seen in Raman spectra alone; and 39Au + 39Bu, seen in infrared spectra alone.", "Only a few kinds of bond are examined in naming a mode's motion, so it may also stretch others.", "The lines are at their harmonic, transverse frequencies. Stability away from Γ wasn't calculated. Intensities are areas, averaged over directions and for a mole of the formula as it's written. A relative one has the largest as 100, and is null where symmetry forbids the line. Brackets give the direction of the field that is absorbed. Only the main shares of the kinetic energy are given.", "The values leave out spin–orbit coupling.", "The remaining notes are on the crystal's structure and ground state.", "In our tests on thirteen oxides of pentavalent V, the gap in r²SCAN was from 13% narrower than the measured one to 30% wider, and more often wider."], "values": {"infrared_active_lines": 78, "strongest_line_cm-1": 607, "its_intensity_km_per_mol": 3148, "total_intensity_km_per_mol": 24609, "highest_polar_longitudinal_frequency_cm-1": 972, "lines": [{"frequency_cm-1": 45, "symmetry": "Bu (⊥ b)", "relative_intensity": 0, "raman_active": false, "kinetic_energy": "Te 36%, O 25%, Ba 21%"}, {"frequency_cm-1": 46, "symmetry": "Ag", "relative_intensity": null, "raman_active": true, "kinetic_energy": "Ba 48%, O 27%, Te 15%"}, {"frequency_cm-1": 51, "symmetry": "Bg", "relative_intensity": null, "raman_active": true, "kinetic_energy": "Ba 40%, O 31%, Te 22%"}, {"frequency_cm-1": 54, "symmetry": "Ag", "relative_intensity": null, "raman_active": true, "kinetic_energy": "O 47%, Te 35%"}, {"frequency_cm-1": 60, "symmetry": "Au (∥ b)", "relative_intensity": 0, "raman_active": false, "kinetic_energy": "Te 46%, O 30%, V 21%"}, {"frequency_cm-1": 61, "symmetry": "Bg", "relative_intensity": null, "raman_active": true, "kinetic_energy": "O 39%, Ba 34%, Te 18%"}, {"frequency_cm-1": 69, "symmetry": "Bg", "relative_intensity": null, "raman_active": true, "kinetic_energy": "Ba 54%, O 19%"}, {"frequency_cm-1": 73, "symmetry": "Au (∥ b)", "relative_intensity": 0, "raman_active": false, "kinetic_energy": "Ba 38%, O 29%, V 22%"}, {"frequency_cm-1": 74, "symmetry": "Bu (⊥ b)", "relative_intensity": 0, "raman_active": false, "kinetic_energy": "Te 40%, Ba 26%, O 23%"}, {"frequency_cm-1": 78, "symmetry": "Bu (⊥ b)", "relative_intensity": 1, "raman_active": false, "kinetic_energy": "Ba 42%, O 27%, Te 19%"}, {"frequency_cm-1": 79, "symmetry": "Ag", "relative_intensity": null, "raman_active": true, "kinetic_energy": "Ba 73%, O 18%"}, {"frequency_cm-1": 80, "symmetry": "Bg", "relative_intensity": null, "raman_active": true, "kinetic_energy": "Te 50%, O 31%"}, {"frequency_cm-1": 82, "symmetry": "Au (∥ b)", "relative_intensity": 0, "raman_active": false, "kinetic_energy": "Ba 85%"}, {"frequency_cm-1": 85, "symmetry": "Bg", "relative_intensity": null, "raman_active": true, "kinetic_energy": "Te 49%, O 33%"}, {"frequency_cm-1": 85, "symmetry": "Ag", "relative_intensity": null, "raman_active": true, "kinetic_energy": "Ba 41%, Te 25%, O 19%"}, {"frequency_cm-1": 89, "symmetry": "Au (∥ b)", "relative_intensity": 0, "raman_active": false, "kinetic_energy": "Ba 63%, O 18%"}, {"frequency_cm-1": 91, "symmetry": "Bu (⊥ b)", "relative_intensity": 2, "raman_active": false, "kinetic_energy": "Ba 61%, O 17%"}, {"frequency_cm-1": 92, "symmetry": "Bg", "relative_intensity": null, "raman_active": true, "kinetic_energy": "Ba 56%, O 21%, Te 18%"}, {"frequency_cm-1": 96, "symmetry": "Ag", "relative_intensity": null, "raman_active": true, "kinetic_energy": "Ba 61%, O 21%"}, {"frequency_cm-1": 98, "symmetry": "Bg", "relative_intensity": null, "raman_active": true, "kinetic_energy": "O 52%, Te 26%, V 17%"}, {"frequency_cm-1": 102, "symmetry": "Au (∥ b)", "relative_intensity": 1, "raman_active": false, "kinetic_energy": "Te 35%, O 32%, Ba 19%"}, {"frequency_cm-1": 103, "symmetry": "Ag", "relative_intensity": null, "raman_active": true, "kinetic_energy": "Te 46%, O 37%"}, {"frequency_cm-1": 104, "symmetry": "Bu (⊥ b)", "relative_intensity": 0, "raman_active": false, "kinetic_energy": "Te 46%, O 30%, Ba 19%"}, {"frequency_cm-1": 106, "symmetry": "Bu (⊥ b)", "relative_intensity": 0, "raman_active": false, "kinetic_energy": "O 57%, V 25%"}, {"frequency_cm-1": 107, "symmetry": "Bg", "relative_intensity": null, "raman_active": true, "kinetic_energy": "Te 48%, O 33%"}, {"frequency_cm-1": 109, "symmetry": "Ag", "relative_intensity": null, "raman_active": true, "kinetic_energy": "O 65%, Te 17%"}, {"frequency_cm-1": 111, "symmetry": "Bg", "relative_intensity": null, "raman_active": true, "kinetic_energy": "O 47%, Ba 21%, Te 17%"}, {"frequency_cm-1": 113, "symmetry": "Au (∥ b)", "relative_intensity": 0, "raman_active": false, "kinetic_energy": "O 62%, Te 22%"}, {"frequency_cm-1": 115, "symmetry": "Au (∥ b)", "relative_intensity": 0, "raman_active": false, "kinetic_energy": "O 45%, V 32%, Te 16%", "motion": "shifts VO₄ groups"}, {"frequency_cm-1": 117, "symmetry": "Ag", "relative_intensity": null, "raman_active": true, "kinetic_energy": "O 44%, Te 27%, V 19%"}, {"frequency_cm-1": 120, "symmetry": "Bu (⊥ b)", "relative_intensity": 8, "raman_active": false, "kinetic_energy": "O 41%, Ba 31%, Te 17%"}, {"frequency_cm-1": 122, "symmetry": "Au (∥ b)", "relative_intensity": 2, "raman_active": false, "kinetic_energy": "O 49%, Ba 28%"}, {"frequency_cm-1": 122, "symmetry": "Bu (⊥ b)", "relative_intensity": 1, "raman_active": false, "kinetic_energy": "O 63%, V 20%"}, {"frequency_cm-1": 125, "symmetry": "Ag", "relative_intensity": null, "raman_active": true, "kinetic_energy": "O 38%, V 31%, Te 15%"}, {"frequency_cm-1": 129, "symmetry": "Bg", "relative_intensity": null, "raman_active": true, "kinetic_energy": "O 46%, V 20%, Te 19%"}, {"frequency_cm-1": 132, "symmetry": "Bg", "relative_intensity": null, "raman_active": true, "kinetic_energy": "O 56%, V 21%"}, {"frequency_cm-1": 133, "symmetry": "Bu (⊥ b)", "relative_intensity": 3, "raman_active": false, "kinetic_energy": "O 72%, Te 19%"}, {"frequency_cm-1": 134, "symmetry": "Au (∥ b)", "relative_intensity": 0, "raman_active": false, "kinetic_energy": "O 68%"}, {"frequency_cm-1": 139, "symmetry": "Bu (⊥ b)", "relative_intensity": 19, "raman_active": false, "kinetic_energy": "O 50%, Ba 21%, V 16%"}, {"frequency_cm-1": 155, "symmetry": "Ag", "relative_intensity": null, "raman_active": true, "kinetic_energy": "O 53%, Te 26%, V 18%"}, {"frequency_cm-1": 156, "symmetry": "Bg", "relative_intensity": null, "raman_active": true, "kinetic_energy": "O 37%, V 28%, Te 20%"}, {"frequency_cm-1": 156, "symmetry": "Au (∥ b)", "relative_intensity": 0, "raman_active": false, "kinetic_energy": "O 51%, V 28%, Te 17%"}, {"frequency_cm-1": 160, "symmetry": "Ag", "relative_intensity": null, "raman_active": true, "kinetic_energy": "Te 31%, O 31%, V 26%"}, {"frequency_cm-1": 161, "symmetry": "Bu (⊥ b)", "relative_intensity": 5, "raman_active": false, "kinetic_energy": "O 54%, V 30%"}, {"frequency_cm-1": 165, "symmetry": "Ag", "relative_intensity": null, "raman_active": true, "kinetic_energy": "O 47%, V 42%", "motion": "shifts VO₄ groups"}, {"frequency_cm-1": 168, "symmetry": "Au (∥ b)", "relative_intensity": 0, "raman_active": false, "kinetic_energy": "O 54%, V 24%, Te 18%"}, {"frequency_cm-1": 170, "symmetry": "Bg", "relative_intensity": null, "raman_active": true, "kinetic_energy": "O 44%, V 44%", "motion": "shifts VO₄ groups"}, {"frequency_cm-1": 172, "symmetry": "Bu (⊥ b)", "relative_intensity": 13, "raman_active": false, "kinetic_energy": "O 49%, Te 29%, V 17%"}, {"frequency_cm-1": 179, "symmetry": "Bg", "relative_intensity": null, "raman_active": true, "kinetic_energy": "O 72%, V 16%"}, {"frequency_cm-1": 179, "symmetry": "Ag", "relative_intensity": null, "raman_active": true, "kinetic_energy": "O 69%, Te 16%"}, {"frequency_cm-1": 187, "symmetry": "Au (∥ b)", "relative_intensity": 3, "raman_active": false, "kinetic_energy": "O 55%, Te 27%, V 16%"}, {"frequency_cm-1": 192, "symmetry": "Bg", "relative_intensity": null, "raman_active": true, "kinetic_energy": "O 53%, Te 42%"}, {"frequency_cm-1": 194, "symmetry": "Bu (⊥ b)", "relative_intensity": 18, "raman_active": false, "kinetic_energy": "Te 51%, O 37%"}, {"frequency_cm-1": 194, "symmetry": "Au (∥ b)", "relative_intensity": 0, "raman_active": false, "kinetic_energy": "O 56%, Te 24%, V 18%"}, {"frequency_cm-1": 203, "symmetry": "Ag", "relative_intensity": null, "raman_active": true, "kinetic_energy": "O 75%, Te 19%"}, {"frequency_cm-1": 206, "symmetry": "Au (∥ b)", "relative_intensity": 2, "raman_active": false, "kinetic_energy": "O 75%"}, {"frequency_cm-1": 207, "symmetry": "Bu (⊥ b)", "relative_intensity": 12, "raman_active": false, "kinetic_energy": "O 84%", "motion": "turns VO₄ groups"}, {"frequency_cm-1": 209, "symmetry": "Bg", "relative_intensity": null, "raman_active": true, "kinetic_energy": "O 69%, Te 26%"}, {"frequency_cm-1": 214, "symmetry": "Ag", "relative_intensity": null, "raman_active": true, "kinetic_energy": "O 78%, Te 16%"}, {"frequency_cm-1": 215, "symmetry": "Bu (⊥ b)", "relative_intensity": 5, "raman_active": false, "kinetic_energy": "O 74%, V 16%"}, {"frequency_cm-1": 217, "symmetry": "Au (∥ b)", "relative_intensity": 9, "raman_active": false, "kinetic_energy": "O 71%, Te 22%"}, {"frequency_cm-1": 225, "symmetry": "Bg", "relative_intensity": null, "raman_active": true, "kinetic_energy": "O 72%, Te 18%"}, {"frequency_cm-1": 226, "symmetry": "Bg", "relative_intensity": null, "raman_active": true, "kinetic_energy": "O 81%"}, {"frequency_cm-1": 227, "symmetry": "Ag", "relative_intensity": null, "raman_active": true, "kinetic_energy": "O 77%, V 21%"}, {"frequency_cm-1": 233, "symmetry": "Ag", "relative_intensity": null, "raman_active": true, "kinetic_energy": "O 70%, V 23%"}, {"frequency_cm-1": 236, "symmetry": "Bu (⊥ b)", "relative_intensity": 5, "raman_active": false, "kinetic_energy": "O 78%"}, {"frequency_cm-1": 236, "symmetry": "Au (∥ b)", "relative_intensity": 0, "raman_active": false, "kinetic_energy": "O 84%"}, {"frequency_cm-1": 242, "symmetry": "Bu (⊥ b)", "relative_intensity": 0, "raman_active": false, "kinetic_energy": "O 81%"}, {"frequency_cm-1": 245, "symmetry": "Bg", "relative_intensity": null, "raman_active": true, "kinetic_energy": "O 77%, V 17%"}, {"frequency_cm-1": 246, "symmetry": "Ag", "relative_intensity": null, "raman_active": true, "kinetic_energy": "O 77%, Te 16%"}, {"frequency_cm-1": 250, "symmetry": "Au (∥ b)", "relative_intensity": 0, "raman_active": false, "kinetic_energy": "O 71%, V 21%"}, {"frequency_cm-1": 253, "symmetry": "Bu (⊥ b)", "relative_intensity": 2, "raman_active": false, "kinetic_energy": "O 77%, V 19%"}, {"frequency_cm-1": 260, "symmetry": "Bg", "relative_intensity": null, "raman_active": true, "kinetic_energy": "O 78%, V 17%", "motion": "bends VO₄ groups"}, {"frequency_cm-1": 264, "symmetry": "Ag", "relative_intensity": null, "raman_active": true, "kinetic_energy": "O 76%"}, {"frequency_cm-1": 264, "symmetry": "Au (∥ b)", "relative_intensity": 0, "raman_active": false, "kinetic_energy": "O 88%"}, {"frequency_cm-1": 279, "symmetry": "Bu (⊥ b)", "relative_intensity": 15, "raman_active": false, "kinetic_energy": "O 84%"}, {"frequency_cm-1": 284, "symmetry": "Bg", "relative_intensity": null, "raman_active": true, "kinetic_energy": "O 79%, V 17%"}, {"frequency_cm-1": 284, "symmetry": "Au (∥ b)", "relative_intensity": 0, "raman_active": false, "kinetic_energy": "O 83%"}, {"frequency_cm-1": 295, "symmetry": "Bu (⊥ b)", "relative_intensity": 25, "raman_active": false, "kinetic_energy": "O 89%"}, {"frequency_cm-1": 300, "symmetry": "Ag", "relative_intensity": null, "raman_active": true, "kinetic_energy": "O 80%"}, {"frequency_cm-1": 307, "symmetry": "Bu (⊥ b)", "relative_intensity": 17, "raman_active": false, "kinetic_energy": "O 83%"}, {"frequency_cm-1": 311, "symmetry": "Au (∥ b)", "relative_intensity": 13, "raman_active": false, "kinetic_energy": "O 83%"}, {"frequency_cm-1": 312, "symmetry": "Ag", "relative_intensity": null, "raman_active": true, "kinetic_energy": "O 86%"}, {"frequency_cm-1": 320, "symmetry": "Au (∥ b)", "relative_intensity": 0, "raman_active": false, "kinetic_energy": "O 94%", "motion": "bends VO₄ groups"}, {"frequency_cm-1": 320, "symmetry": "Bg", "relative_intensity": null, "raman_active": true, "kinetic_energy": "O 79%"}, {"frequency_cm-1": 321, "symmetry": "Bg", "relative_intensity": null, "raman_active": true, "kinetic_energy": "O 95%", "motion": "bends VO₄ groups"}, {"frequency_cm-1": 325, "symmetry": "Ag", "relative_intensity": null, "raman_active": true, "kinetic_energy": "O 96%", "motion": "bends VO₄ groups"}, {"frequency_cm-1": 339, "symmetry": "Bg", "relative_intensity": null, "raman_active": true, "kinetic_energy": "O 85%", "motion": "bends VO₄ groups"}, {"frequency_cm-1": 347, "symmetry": "Bu (⊥ b)", "relative_intensity": 2, "raman_active": false, "kinetic_energy": "O 84%", "motion": "bends VO₄ groups"}, {"frequency_cm-1": 350, "symmetry": "Au (∥ b)", "relative_intensity": 0, "raman_active": false, "kinetic_energy": "O 86%", "motion": "bends VO₄ groups"}, {"frequency_cm-1": 356, "symmetry": "Bu (⊥ b)", "relative_intensity": 29, "raman_active": false, "kinetic_energy": "O 90%"}, {"frequency_cm-1": 356, "symmetry": "Ag", "relative_intensity": null, "raman_active": true, "kinetic_energy": "O 85%", "motion": "bends VO₄ groups"}, {"frequency_cm-1": 369, "symmetry": "Bu (⊥ b)", "relative_intensity": 0, "raman_active": false, "kinetic_energy": "O 87%", "motion": "bends VO₄ groups"}, {"frequency_cm-1": 373, "symmetry": "Au (∥ b)", "relative_intensity": 0, "raman_active": false, "kinetic_energy": "O 92%", "motion": "bends VO₄ groups"}, {"frequency_cm-1": 377, "symmetry": "Bg", "relative_intensity": null, "raman_active": true, "kinetic_energy": "O 76%, V 23%", "motion": "bends VO₄ groups"}, {"frequency_cm-1": 385, "symmetry": "Ag", "relative_intensity": null, "raman_active": true, "kinetic_energy": "O 94%", "motion": "bends VO₄ groups"}, {"frequency_cm-1": 394, "symmetry": "Au (∥ b)", "relative_intensity": 4, "raman_active": false, "kinetic_energy": "O 93%", "motion": "bends VO₄ groups"}, {"frequency_cm-1": 395, "symmetry": "Bu (⊥ b)", "relative_intensity": 12, "raman_active": false, "kinetic_energy": "O 85%", "motion": "bends VO₄ groups"}, {"frequency_cm-1": 402, "symmetry": "Au (∥ b)", "relative_intensity": 0, "raman_active": false, "kinetic_energy": "O 86%", "motion": "bends VO₄ groups"}, {"frequency_cm-1": 407, "symmetry": "Bg", "relative_intensity": null, "raman_active": true, "kinetic_energy": "O 72%, V 27%", "motion": "bends VO₄ groups"}, {"frequency_cm-1": 407, "symmetry": "Au (∥ b)", "relative_intensity": 0, "raman_active": false, "kinetic_energy": "O 91%", "motion": "bends VO₄ groups"}, {"frequency_cm-1": 408, "symmetry": "Bu (⊥ b)", "relative_intensity": 7, "raman_active": false, "kinetic_energy": "O 91%", "motion": "bends VO₄ groups"}, {"frequency_cm-1": 410, "symmetry": "Ag", "relative_intensity": null, "raman_active": true, "kinetic_energy": "O 91%", "motion": "bends VO₄ groups"}, {"frequency_cm-1": 411, "symmetry": "Bg", "relative_intensity": null, "raman_active": true, "kinetic_energy": "O 92%", "motion": "bends VO₄ groups"}, {"frequency_cm-1": 411, "symmetry": "Ag", "relative_intensity": null, "raman_active": true, "kinetic_energy": "O 63%, V 36%", "motion": "bends VO₄ groups"}, {"frequency_cm-1": 426, "symmetry": "Bg", "relative_intensity": null, "raman_active": true, "kinetic_energy": "O 78%"}, {"frequency_cm-1": 428, "symmetry": "Bu (⊥ b)", "relative_intensity": 7, "raman_active": false, "kinetic_energy": "O 85%", "motion": "bends VO₄ groups"}, {"frequency_cm-1": 428, "symmetry": "Ag", "relative_intensity": null, "raman_active": true, "kinetic_energy": "O 74%, V 23%"}, {"frequency_cm-1": 434, "symmetry": "Au (∥ b)", "relative_intensity": 8, "raman_active": false, "kinetic_energy": "O 78%, V 19%", "motion": "bends VO₄ groups"}, {"frequency_cm-1": 434, "symmetry": "Ag", "relative_intensity": null, "raman_active": true, "kinetic_energy": "O 86%", "motion": "bends VO₄ groups"}, {"frequency_cm-1": 438, "symmetry": "Bg", "relative_intensity": null, "raman_active": true, "kinetic_energy": "O 86%", "motion": "bends VO₄ groups"}, {"frequency_cm-1": 439, "symmetry": "Au (∥ b)", "relative_intensity": 3, "raman_active": false, "kinetic_energy": "O 87%"}, {"frequency_cm-1": 445, "symmetry": "Bu (⊥ b)", "relative_intensity": 26, "raman_active": false, "kinetic_energy": "O 78%, V 17%", "motion": "bends VO₄ groups"}, {"frequency_cm-1": 463, "symmetry": "Bg", "relative_intensity": null, "raman_active": true, "kinetic_energy": "O 68%, V 25%"}, {"frequency_cm-1": 468, "symmetry": "Bu (⊥ b)", "relative_intensity": 19, "raman_active": false, "kinetic_energy": "O 55%, V 40%", "motion": "bends VO₄ groups"}, {"frequency_cm-1": 470, "symmetry": "Ag", "relative_intensity": null, "raman_active": true, "kinetic_energy": "O 73%, V 21%"}, {"frequency_cm-1": 479, "symmetry": "Au (∥ b)", "relative_intensity": 2, "raman_active": false, "kinetic_energy": "O 59%, V 36%"}, {"frequency_cm-1": 506, "symmetry": "Bg", "relative_intensity": null, "raman_active": true, "kinetic_energy": "O 74%, V 16%"}, {"frequency_cm-1": 509, "symmetry": "Ag", "relative_intensity": null, "raman_active": true, "kinetic_energy": "O 75%"}, {"frequency_cm-1": 513, "symmetry": "Bu (⊥ b)", "relative_intensity": 2, "raman_active": false, "kinetic_energy": "O 73%, V 18%"}, {"frequency_cm-1": 515, "symmetry": "Au (∥ b)", "relative_intensity": 3, "raman_active": false, "kinetic_energy": "O 73%, V 17%"}, {"frequency_cm-1": 549, "symmetry": "Bg", "relative_intensity": null, "raman_active": true, "kinetic_energy": "O 95%", "motion": "bends VO₄ groups"}, {"frequency_cm-1": 552, "symmetry": "Ag", "relative_intensity": null, "raman_active": true, "kinetic_energy": "O 95%", "motion": "bends VO₄ groups"}, {"frequency_cm-1": 607, "symmetry": "Bu (⊥ b)", "relative_intensity": 100, "raman_active": false, "kinetic_energy": "O 87%"}, {"frequency_cm-1": 619, "symmetry": "Ag", "relative_intensity": null, "raman_active": true, "kinetic_energy": "O 88%", "motion": "stretches V–O antisymmetrically"}, {"frequency_cm-1": 621, "symmetry": "Bg", "relative_intensity": null, "raman_active": true, "kinetic_energy": "O 87%", "motion": "stretches V–O antisymmetrically"}, {"frequency_cm-1": 638, "symmetry": "Bu (⊥ b)", "relative_intensity": 56, "raman_active": false, "kinetic_energy": "O 85%", "motion": "stretches Te–O"}, {"frequency_cm-1": 638, "symmetry": "Au (∥ b)", "relative_intensity": 0, "raman_active": false, "kinetic_energy": "O 84%", "motion": "stretches Te–O"}, {"frequency_cm-1": 664, "symmetry": "Bg", "relative_intensity": null, "raman_active": true, "kinetic_energy": "O 89%", "motion": "stretches Te–O"}, {"frequency_cm-1": 687, "symmetry": "Ag", "relative_intensity": null, "raman_active": true, "kinetic_energy": "O 90%", "motion": "stretches Te–O"}, {"frequency_cm-1": 695, "symmetry": "Ag", "relative_intensity": null, "raman_active": true, "kinetic_energy": "O 73%, V 27%", "motion": "stretches V–O antisymmetrically"}, {"frequency_cm-1": 696, "symmetry": "Bg", "relative_intensity": null, "raman_active": true, "kinetic_energy": "O 73%, V 27%", "motion": "stretches V–O antisymmetrically"}, {"frequency_cm-1": 704, "symmetry": "Au (∥ b)", "relative_intensity": 14, "raman_active": false, "kinetic_energy": "O 84%", "motion": "stretches V–O"}, {"frequency_cm-1": 728, "symmetry": "Bu (⊥ b)", "relative_intensity": 11, "raman_active": false, "kinetic_energy": "O 87%", "motion": "stretches V–O antisymmetrically"}, {"frequency_cm-1": 729, "symmetry": "Bg", "relative_intensity": null, "raman_active": true, "kinetic_energy": "O 88%", "motion": "stretches V–O antisymmetrically"}, {"frequency_cm-1": 754, "symmetry": "Bu (⊥ b)", "relative_intensity": 39, "raman_active": false, "kinetic_energy": "O 82%, V 17%", "motion": "stretches V–O"}, {"frequency_cm-1": 770, "symmetry": "Au (∥ b)", "relative_intensity": 12, "raman_active": false, "kinetic_energy": "O 78%, V 21%", "motion": "stretches V–O antisymmetrically"}, {"frequency_cm-1": 775, "symmetry": "Bu (⊥ b)", "relative_intensity": 80, "raman_active": false, "kinetic_energy": "O 81%, V 18%", "motion": "stretches V–O antisymmetrically"}, {"frequency_cm-1": 790, "symmetry": "Ag", "relative_intensity": null, "raman_active": true, "kinetic_energy": "O 89%", "motion": "stretches V–O"}, {"frequency_cm-1": 793, "symmetry": "Au (∥ b)", "relative_intensity": 16, "raman_active": false, "kinetic_energy": "O 89%", "motion": "stretches V–O"}, {"frequency_cm-1": 796, "symmetry": "Bg", "relative_intensity": null, "raman_active": true, "kinetic_energy": "O 88%", "motion": "stretches V–O"}, {"frequency_cm-1": 803, "symmetry": "Au (∥ b)", "relative_intensity": 29, "raman_active": false, "kinetic_energy": "O 90%", "motion": "stretches Te–O"}, {"frequency_cm-1": 808, "symmetry": "Ag", "relative_intensity": null, "raman_active": true, "kinetic_energy": "O 89%", "motion": "stretches Te–O"}, {"frequency_cm-1": 868, "symmetry": "Ag", "relative_intensity": null, "raman_active": true, "kinetic_energy": "O 73%, V 27%", "motion": "stretches V–O antisymmetrically"}, {"frequency_cm-1": 880, "symmetry": "Bu (⊥ b)", "relative_intensity": 12, "raman_active": false, "kinetic_energy": "O 82%, V 18%", "motion": "stretches V–O"}, {"frequency_cm-1": 880, "symmetry": "Bg", "relative_intensity": null, "raman_active": true, "kinetic_energy": "O 73%, V 27%", "motion": "stretches V–O antisymmetrically"}, {"frequency_cm-1": 883, "symmetry": "Au (∥ b)", "relative_intensity": 2, "raman_active": false, "kinetic_energy": "O 79%, V 21%", "motion": "stretches V–O"}, {"frequency_cm-1": 907, "symmetry": "Au (∥ b)", "relative_intensity": 28, "raman_active": false, "kinetic_energy": "O 69%, V 31%", "motion": "stretches V–O antisymmetrically"}, {"frequency_cm-1": 911, "symmetry": "Ag", "relative_intensity": null, "raman_active": true, "kinetic_energy": "O 69%, V 31%", "motion": "stretches V–O antisymmetrically"}, {"frequency_cm-1": 920, "symmetry": "Bu (⊥ b)", "relative_intensity": 16, "raman_active": false, "kinetic_energy": "O 72%, V 28%", "motion": "stretches V–O antisymmetrically"}, {"frequency_cm-1": 925, "symmetry": "Bg", "relative_intensity": null, "raman_active": true, "kinetic_energy": "O 76%, V 24%", "motion": "stretches V–O"}, {"frequency_cm-1": 927, "symmetry": "Au (∥ b)", "relative_intensity": 20, "raman_active": false, "kinetic_energy": "O 76%, V 24%", "motion": "stretches V–O"}, {"frequency_cm-1": 930, "symmetry": "Ag", "relative_intensity": null, "raman_active": true, "kinetic_energy": "O 82%, V 17%", "motion": "stretches V–O"}, {"frequency_cm-1": 934, "symmetry": "Bg", "relative_intensity": null, "raman_active": true, "kinetic_energy": "O 77%, V 23%", "motion": "stretches V–O"}, {"frequency_cm-1": 935, "symmetry": "Bu (⊥ b)", "relative_intensity": 21, "raman_active": false, "kinetic_energy": "O 77%, V 23%", "motion": "stretches V–O"}, {"frequency_cm-1": 958, "symmetry": "Bu (⊥ b)", "relative_intensity": 10, "raman_active": false, "kinetic_energy": "O 77%, V 22%", "motion": "stretches V–O"}, {"frequency_cm-1": 969, "symmetry": "Bg", "relative_intensity": null, "raman_active": true, "kinetic_energy": "O 79%, V 21%", "motion": "stretches V–O"}, {"frequency_cm-1": 970, "symmetry": "Ag", "relative_intensity": null, "raman_active": true, "kinetic_energy": "O 80%, V 20%", "motion": "stretches V–O"}, {"frequency_cm-1": 972, "symmetry": "Au (∥ b)", "relative_intensity": 0, "raman_active": false, "kinetic_energy": "O 80%, V 20%", "motion": "stretches V–O"}]}, "structure": {"cell": {"a": 19.897, "b": 5.672, "c": 14.824, "beta": 99.09}, "sites": [["Ba", "8f", 0.1648, 0.0761, 0.2937], ["V", "8f", 0.0169, 0.1014, 0.101], ["V", "8f", 0.2264, 0.0269, 0.0881], ["Te", "4e", 0, 0.635, 0.25], ["Te", "8f", 0.1102, 0.3965, 0.9681], ["O", "8f", 0.0264, 0.1814, 0.9822], ["O", "8f", 0.0442, 0.1438, 0.6848], ["O", "8f", 0.054, 0.2205, 0.3764], ["O", "8f", 0.0793, 0.278, 0.1483], ["O", "8f", 0.0909, 0.3157, 0.843], ["O", "8f", 0.167, 0.1209, 0.9872], ["O", "8f", 0.1962, 0.1863, 0.6443], ["O", "8f", 0.1942, 0.4258, 0.4359], ["O", "8f", 0.2371, 0.252, 0.1593]], "relaxed_in": "r²SCAN", "starting_structure": "a measured one from the Crystallography Open Database"}, "ground_state": {"method": "r²SCAN", "program": "dft", "energy_above_hull_meV_per_atom": 0, "magnetic_order": "none"}, "notes_on_the_results": {"notes": ["The Born charges, as means over directions and each element's atoms, are 2.91 for Ba, 3.78 for V, 4.81 for Te and −1.97 for O. A line's dipole needn't follow from the mean Born charges, since their principal values run from 2.98 to 4.87 for V, from 2.91 to 7.00 for Te and from −5.06 to −0.49 for O."]}, "run_times": {"this_property": ["r²SCAN DFPT Γ-point phonons, permittivity and Born charges with their ground state (54 atoms, 15 k-points, further k-points of its own for the field's response): 6.6 min on 16 vCPUs (Intel Xeon)."]}}